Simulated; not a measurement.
{"formula": "BaCaZn3", "space_group": "Cmcm", "property": "relaxed structure and formation energy", "method": {"name": "r²SCAN", "program": "dft", "known_error": "On alloys and other crystals with few anions or none in our tests, it missed measured formation enthalpies by 0.05 eV per atom and volumes by 1.5% on average. Its competing phases and elements may have used any of our builds. Put on one zero, their energies agreed within 0.13 meV per atom in nine of ten, but about one magnetic run in fifty ended in another state."}, "notes": ["The hull is built from a list of measured and predicted phases of these elements, in the same method. Most of those were relaxed by a learned potential and then loosely by DFT, which in a few left the potential's cell as it was.", "The states at the Fermi level are averaged over about 0.1 eV.", "A label such as Zn1 counts that element's sites, in the structure's order.", "The formation energy is relative to bcc Ba, fcc Ca and hcp Zn.", "Our list of phases has no other structure of this formula, so none was compared."], "structure": {"cell": {"a": 4.443, "b": 27.736, "c": 4.474}, "sites": [["Ba", "4c", 0, 0.0748, 0.25], ["Ca", "4c", 0, 0.7924, 0.25], ["Zn", "4c", 0, 0.3735, 0.25], ["Zn", "4c", 0, 0.4756, 0.25], ["Zn", "4c", 0, 0.6744, 0.25]], "relaxed_in": "r²SCAN", "before_relaxation": {"source": "a calculated one from the Alexandria database", "space_group": "Cmcm", "cell": {"a": 4.282, "b": 28.444, "c": 4.59}, "sites": [["Ba", "4c", 0, 0.075, 0.25], ["Ca", "4c", 0, 0.7916, 0.25], ["Zn", "4c", 0, 0.3736, 0.25], ["Zn", "4c", 0, 0.4759, 0.25], ["Zn", "4c", 0, 0.6762, 0.25]]}}, "values": {"formation_energy_eV_per_atom": -0.203, "energy_above_hull_meV_per_atom": 64, "cohesive_energy_eV_per_atom": 1.91, "band_gap_eV": 0.0, "states_at_fermi_level_per_eV_per_atom": 0.8, "unenhanced_sommerfeld_coefficient_mJ_per_K2_per_mol_of_atoms": 1.88, "density_g_per_cm3": 4.5, "volume_Å3_per_atom": 27.57, "magnetic_order": "none", "dimensions_of_bonding": 3, "is_polar": false, "nearest_neighbours_Å": {"Zn–Zn": 2.6, "Ca–Zn": 3.16, "Ba–Zn": 3.45}, "neighbours": {"Ba": "12 Zn at 3.45 to 3.55 Å", "Ca": "7 Zn (2 at 3.16, 1 at 3.27 and 4 at 3.28 Å) and 4 Ca at 3.93 Å", "Zn1": "3 Zn (2 at 2.60 and 1 at 2.83 Å), 2 Ca at 3.16 Å and 4 Ba at 3.46 Å", "Zn2": "3 Zn (2 at 2.62 and 1 at 2.83 Å) and 6 Ba (4 at 3.45 and 2 at 3.54 Å)", "Zn3": "2 Zn at 2.60 Å (119° apart), 5 Ca (1 at 3.27 and 4 at 3.28 Å) and 2 Ba at 3.55 Å"}, "lowest_mixture_of_other_formulas": [{"formula": "CaZn2", "space_group": "Imma", "share_of_atoms": 0.6, "formation_energy_eV_per_atom": -0.318, "structure_is_from": "the Materials Project"}, {"formula": "Ba2Zn3", "space_group": "Immm", "share_of_atoms": 0.25, "formation_energy_eV_per_atom": -0.215, "structure_is_from": "Alexandria"}, {"formula": "Ba2Zn", "space_group": "I4/mmm", "share_of_atoms": 0.15, "formation_energy_eV_per_atom": -0.149, "structure_is_from": "the Materials Project"}], "energy_above_that_mixture_meV_per_atom": 64}, "notes_on_the_results": {"notes": ["DFT reaches this structure both by itself and after a learned potential has taken the relaxation's first steps. No distortion of lower symmetry was looked for, except any that an order of spins or orbitals brings, so the crystal may be unstable against one.", "No lower state came from starting with parallel spins."]}, "run_times": {"relaxation_and_ground_state": ["The learned potential PET-MAD, first guess at the structure, which DFT may not use (10 atoms): 17 s on 4 vCPUs (AMD EPYC).", "r²SCAN single point, 5 runs (10 atoms): from 12 s (120 k-points, light settings) to 32 s (48 k-points, spin-polarised) on 4 vCPUs (AMD EPYC), summing to 2.1 min.", "r²SCAN single point (10 atoms, 432 k-points): 10 s on 16 vCPUs (AMD EPYC).", "r²SCAN relaxation, 3 runs (10 atoms): from 19 s (144 k-points, 10 steps) to 25 s (432 k-points, 6 steps) on 16 vCPUs (AMD EPYC), summing to 64 s.", "r²SCAN single point with band energies (10 atoms, 243 k-points, bands at 166 k-points): 15 s on 16 vCPUs (AMD EPYC).", "Together these used 33 vCPU-minutes."]}}